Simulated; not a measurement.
{"formula": "Sc6MoAs2", "space_group": "P-62m", "property": "relaxed structure and formation energy", "method": {"name": "r²SCAN", "program": "dft", "known_error": "On compounds other than oxides and halides in our tests, it missed measured formation enthalpies by 0.06 eV per atom and volumes by 1.6% on average. Its competing phases and elements may have used one too. Put on one zero, their energies agreed within 0.13 meV per atom in nine of ten, but about one magnetic run in fifty ended in another state."}, "notes": ["A learned potential took the relaxation's first steps, and DFT finished it. No distortion of lower symmetry was looked for, except any that an order of spins or orbitals brings, so the crystal may be unstable against one.", "The hull is built from a list of measured and predicted phases of these elements, in the same method. Most of those were relaxed by a learned potential and then loosely by DFT, which in a few left the potential's cell as it was.", "In our tests the cohesive energies of 22 transition metals missed by 0.4 eV per atom on average, and a compound carries its elements' errors in proportion.", "The states at the Fermi level are averaged over about 0.1 eV.", "A label such as Sc1 counts that element's sites, in the structure's order.", "Our list of phases has no other structure of this formula, so none was compared."], "structure": {"cell": {"a": 7.31, "c": 4.016}, "sites": [["Sc", "3f", 0.4089, 0, 0], ["Sc", "3g", 0.7536, 0, 0.5], ["Mo", "1a", 0, 0, 0], ["As", "2d", "1/3", "2/3", 0.5]], "relaxed_in": "r²SCAN", "before_relaxation": {"source": "a guess, made by putting other elements into another crystal's structure, and relaxing or resizing it with learned potentials", "space_group": "P-62m", "cell": {"a": 7.24, "c": 4.038}, "sites": [["Sc", "3f", 0.4139, 0, 0], ["Sc", "3g", 0.7533, 0, 0.5], ["Mo", "1a", 0, 0, 0], ["As", "2d", "1/3", "2/3", 0.5]]}}, "values": {"formation_energy_eV_per_atom": -0.738, "energy_above_hull_meV_per_atom": 0, "cohesive_energy_eV_per_atom": 4.69, "band_gap_eV": 0.0, "states_at_fermi_level_per_eV_per_atom": 0.47, "unenhanced_sommerfeld_coefficient_mJ_per_K2_per_mol_of_atoms": 1.11, "density_g_per_cm3": 4.61, "volume_Å3_per_atom": 20.65, "magnetic_order": "none", "dimensions_of_bonding": 3, "is_polar": false, "nearest_neighbours_Å": {"Sc–Mo": 2.7, "Sc–As": 2.81}, "neighbours": {"Sc1": "4 As at 2.99 Å, 1 Mo at 2.99 Å and 6 Sc (2 at 3.22 and 4 at 3.29 Å)", "Sc2": "2 Mo at 2.70 Å, 2 As at 2.81 Å and 8 Sc (2 at 3.12, 2 at 3.22 and 4 at 3.29 Å)", "Mo": "9 Sc (6 at 2.70 and 3 at 2.99 Å) [tricapped trigonal prism]", "As": "9 Sc (3 at 2.81 and 6 at 2.99 Å) [AsSc₉ tricapped trigonal prism]"}, "lowest_mixture_of_other_formulas": [{"formula": "Sc7As3", "space_group": "I4/mcm", "share_of_atoms": 0.741, "formation_energy_eV_per_atom": -0.996, "structure_is_from": "the Materials Project"}, {"formula": "Sc", "share_of_atoms": 0.148}, {"formula": "Mo", "share_of_atoms": 0.111}], "energy_above_that_mixture_meV_per_atom": 0}, "notes_on_the_results": {"notes": ["Through its 4 As, Sc1 shares edges with 8 Sc, and corners with 16 Sc (Sc–As–Sc 69 to 138°). Through its 2 As, Sc2 shares edges with 2 Sc, and corners with 12 Sc (Sc–As–Sc 69 to 138°). That count leaves out Mo.", "The formation energy is relative to hcp Sc (ferromagnetic in r²SCAN, unlike the real metal; the moments lower that metal by about 40 meV per Sc atom), bcc Mo and black As (not its usual form).", "The relaxed crystal is itself among the listed phases, one built by analogy with a form of Lu₆MoSb₂.", "No lower state came from starting with parallel or opposed spins. The first, coarse run had moments, which died in the relaxation."]}, "run_times": {"relaxation_and_ground_state": ["The learned potential PET-MAD, first guess at the structure, which DFT may not use (9 atoms): 8 s on 4 vCPUs (AMD EPYC).", "r²SCAN single point, 6 runs (9 atoms): from 18 s (360 k-points, light settings) to 56 s (96 k-points, spin-polarised) on 4 vCPUs (AMD EPYC), summing to 3.8 min.", "r²SCAN single point, 3 runs (18 atoms, 180 k-points, spin-polarised, light settings): 14 to 47 s each on 16 vCPUs (AMD EPYC), summing to 1.8 min.", "r²SCAN relaxation, 2 runs (9 atoms, 225 k-points, spin-polarised): 27 s (6 steps) and 29 s (7 steps) on 16 vCPUs (AMD EPYC).", "r²SCAN single point with band energies (9 atoms, 360 k-points, bands at 120 k-points): 13 s on 16 vCPUs (AMD EPYC).", "Together these used 62 vCPU-minutes."]}}